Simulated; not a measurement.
{"material": "amorphous SiO₂/largely crystalline HfO₂ with an oxide layer of 75% Sn and 25% Sc", "family": "dipole layers between amorphous silica and largely crystalline hafnia", "design": {"dopant": "Sc", "codopant": "Sn", "share": 75}, "added_cations_1e14_per_cm2": {"Sc": 1.81, "Sn": 5.44}, "method": "Learned potentials made this structure. NEP89 quenched the two films, and PET-MAD relaxed them, and then, with every mass set to 25 u, melted the middle of the stack at 5000 K, held it at 3200 K for 4.5 ps, cooled it to 1400 K in 9 ps and then to 100 K, and relaxed it. r²SCAN at 500 eV (PAW, Γ point, dipole correction) then relaxed it for up to 12 steps, towards 0.12 eV/Å. Atoms tagged 0 stayed where the potentials put them, and those tagged 2 moved as one body. The undoped stacks' and crystalline oxides' values were calculated beforehand in the DFT code, with the same PAW files. A threshold shift is the vacuum step of a blank, which is the same stack with a layer of HfO₂, less this stack's.", "check_against_measurements": "This method missed its check: for six elements, differences between mean shifts were 0.32 V off, where 0.25 was allowed and predicting no change gives 0.44. That supports a large change's direction, and not its size. The other quantities are unchecked. Measured with Sc alone, in other stacks: −0.05 V for a whole film of its oxide, with fixed charge taken out (Adachi et al., ECS Transactions 11(4), 157, 2007). No measured shift was compared for Sn.", "limits": "There is no silicon channel, gate metal or fixed charge, and the layer was put at the interface by hand. The potentials have no explicit long-range electrostatics. PET-MAD's energies favour large dipoles more than r²SCAN's do, so it probably exaggerates differences between layers. The slab's free faces can set its gap. The melt's height is fixed by an assumed volume for each oxide, which the added thickness mostly repeats.", "note": "This is one small glass. Its step scatters from glass to glass by 0.6 to 1.2 V, depending on the layer, so only the mean of many is a prediction. A state's shares are as the DFT code divides it among the atoms, and another division would give other shares.", "zero_of_the_shifts": "The blank only adds HfO₂ to HfO₂, which should shift nothing, yet its vacuum step lies 0.26 ± 0.05 V from that of the stack with no layer, for an unknown cause. So the zero of these shifts is unsure by about that much, and those from the blank were mostly more negative than the measured ones. This layer's mean shift is negative from the blank and positive from the stack with no layer, so the calculation doesn't show which way it moves a threshold.", "threshold_shift_of_all_cells_V": {"mean": -0.063, "standard_error": 0.071, "cells": 120, "mean_from_the_stack_with_no_layer": 0.221}, "r2SCAN": {"vacuum_step_hafnia_less_silica_eV": -2.364, "slab_gap_eV": 0.508, "highest_filled_state_shares": {"Si": 0.06, "O": 0.94, "Hf": 0.0, "Sn": 0.0, "Sc": 0.0}, "lowest_empty_state_shares": {"Si": 0.0, "O": 0.57, "Hf": 0.08, "Sn": 0.33, "Sc": 0.01}, "threshold_shift_V": 0.272, "largest_force_left_eV_per_angstrom": 0.112, "dopants": {"Sc": {"effective_coordination_number": 4.03, "oxygen_bond_angstrom": 2.045, "share_of_its_oxygens_on_Si": 0.4, "share_of_its_oxygens_on_Hf": 0.6}, "Sn": {"effective_coordination_number": 4.58, "oxygen_bond_angstrom": 2.017, "share_of_its_oxygens_on_Si": 0.17, "share_of_its_oxygens_on_Hf": 0.74}}, "Si_O_Si_bridges": 44, "oxygens_on_one_Si": 8, "O_O_bonds": 0}, "structure_from_the_learned_potentials": {"cell_angstrom": [10.5, 10.5, 29.0], "elements": "Si O Si Si Si O O O O Si O O Si O O O O O Si O O Si O O Si Si O Si O Si O O O O Si O O Si O Si O O O Si Si O Si Si Si O Si O O O Si O O O O O O O O Si O O O O O Si O O O Hf Hf Hf Hf Hf Hf O Hf O Hf O O O O O Hf Hf O O O O Hf O O O Hf O O O O O Hf O O O O Hf Hf Hf Hf O O O O O O O O Hf O Hf O O O Hf O O O O Hf O O O O Hf O Hf O O Hf O Sn O Sn O Sc O O O O O O O O O Sc Sn Sn O Sn O Sn O O", "tags": "11110110001110111110001100100110001001000111100100111100011001000011011112122121111121212221122221111212121121221211221111211221112211222222122211111111111111111111111", "positions_angstrom": [[9.28, 7.95, 14.13], [7.184, 5.193, 15.704], [6.272, 7.5, 13.302], [2.114, 7.06, 9.398], [8.864, 7.868, 6.296], [9.809, 0.787, 12.231], [1.227, 5.718, 9.594], [5.533, 2.681, 6.633], [7.373, 4.471, 5.994], [2.384, 2.802, 8.849], [1.901, 7.902, 10.819], [9.472, 4.247, 10.227], [5.022, 5.149, 11.612], [10.433, 10.126, 8.524], [4.866, 10.067, 10.402], [8.834, 1.246, 9.765], [9.346, 7.962, 10.233], [3.199, 1.599, 9.613], [8.105, 7.504, 9.397], [9.747, 3.645, 5.345], [7.304, 3.575, 8.438], [9.928, 2.061, 5.725], [5.894, 6.182, 12.485], [2.147, 9.603, 12.782], [4.35, 5.27, 8.753], [6.373, 3.944, 7.144], [10.396, 8.426, 13.008], [0.784, 9.171, 7.512], [3.167, 4.187, 8.634], [2.236, 5.401, 12.766], [0.934, 4.784, 12.0], [6.188, 0.344, 5.615], [8.029, 0.079, 7.46], [1.421, 7.861, 8.198], [0.561, 4.5, 10.425], [2.064, 2.247, 7.386], [4.922, 0.519, 7.967], [5.948, 2.289, 11.769], [10.311, 8.581, 6.375], [8.949, 4.845, 6.126], [3.718, 6.763, 8.833], [1.956, 6.935, 13.242], [9.021, 9.087, 15.286], [8.483, 4.605, 8.982], [4.655, 0.921, 9.506], [1.906, 10.106, 6.829], [2.13, 1.106, 6.252], [8.486, 0.977, 11.325], [5.07, 1.144, 6.467], [5.334, 5.141, 7.485], [6.21, 9.299, 10.923], [5.128, 3.06, 15.216], [5.67, 1.989, 10.196], [7.722, 5.921, 9.454], [7.746, 10.481, 5.854], [3.649, 1.097, 5.669], [9.071, 6.394, 5.621], [5.294, 5.037, 10.05], [5.367, 3.716, 12.273], [9.815, 1.931, 7.354], [0.899, 1.515, 5.254], [7.555, 2.178, 11.965], [9.45, 4.824, 7.683], [9.256, 0.728, 8.293], [8.181, 7.773, 7.781], [7.981, 8.925, 5.415], [3.443, 5.472, 11.681], [7.442, 10.225, 11.372], [8.751, 1.072, 5.137], [1.396, 8.172, 12.35], [6.651, 8.153, 9.932], [1.173, 3.111, 9.849], [1.821, 6.075, 20.253], [7.082, 9.116, 23.434], [5.43, 8.945, 16.348], [8.832, 6.532, 22.335], [5.33, 1.28, 22.332], [3.608, 2.028, 19.264], [5.33, 6.529, 22.336], [2.255, 2.754, 15.86], [7.072, 0.26, 19.381], [7.917, 5.175, 18.466], [9.376, 9.182, 17.24], [2.815, 4.634, 14.053], [1.829, 10.411, 23.803], [10.167, 3.585, 19.338], [0.085, 5.123, 21.855], [1.855, 1.612, 20.253], [0.082, 9.118, 23.434], [1.83, 6.53, 22.339], [0.078, 10.372, 21.85], [5.036, 4.903, 17.92], [2.646, 3.898, 18.672], [3.579, 10.368, 21.848], [0.081, 3.866, 23.436], [7.082, 2.393, 22.044], [1.829, 2.717, 23.86], [2.113, 2.208, 12.791], [6.17, 1.64, 16.222], [7.85, 7.712, 13.381], [3.141, 0.669, 14.746], [8.832, 7.967, 23.862], [6.757, 2.191, 18.243], [5.33, 10.408, 23.805], [10.472, 5.473, 19.728], [0.082, 7.649, 22.044], [5.502, 7.555, 14.747], [3.394, 7.584, 19.01], [8.829, 10.409, 23.809], [8.899, 5.577, 16.435], [8.832, 1.281, 22.334], [3.581, 9.116, 23.433], [4.006, 9.313, 20.021], [1.831, 7.97, 23.863], [5.139, 0.864, 20.136], [4.114, 1.595, 17.35], [7.083, 10.366, 21.849], [3.58, 7.642, 22.047], [8.929, 6.631, 20.23], [0.865, 9.032, 17.321], [5.888, 8.942, 19.657], [7.247, 7.327, 19.119], [0.08, 2.4, 22.041], [2.461, 0.588, 16.681], [1.016, 1.641, 17.7], [7.082, 7.643, 22.045], [8.828, 5.158, 23.806], [3.754, 5.42, 19.67], [6.05, 7.334, 17.358], [3.434, 9.036, 16.465], [5.331, 2.716, 23.859], [3.577, 5.116, 21.853], [10.486, 1.695, 19.486], [4.842, 3.549, 20.06], [7.078, 5.117, 21.85], [3.58, 2.393, 22.045], [5.329, 5.158, 23.808], [3.58, 3.865, 23.436], [8.832, 2.717, 23.862], [1.828, 1.282, 22.331], [6.474, 10.32, 17.393], [5.331, 7.968, 23.859], [7.081, 3.864, 23.434], [1.831, 5.16, 23.815], [1.793, 4.373, 16.882], [8.001, 2.026, 15.62], [0.972, 0.706, 13.254], [8.288, 9.129, 19.05], [5.374, 5.686, 16.154], [3.023, 5.99, 16.479], [5.6, 8.742, 12.411], [9.278, 0.688, 17.804], [5.664, 10.446, 14.992], [9.706, 6.594, 14.921], [10.26, 3.919, 16.376], [5.531, 6.321, 20.158], [8.728, 7.294, 17.486], [4.992, 1.342, 12.699], [4.33, 10.211, 13.441], [9.844, 1.935, 16.285], [3.449, 2.726, 14.198], [0.713, 5.985, 17.776], [2.218, 7.589, 17.391], [8.68, 1.232, 20.243], [6.471, 3.996, 19.012], [3.023, 10.387, 18.755], [0.501, 0.695, 15.217]]}, "structure_after_r2SCAN": {"cell_angstrom": [10.5, 10.5, 29.0], "elements": "Si O Si Si Si O O O O Si O O Si O O O O O Si O O Si O O Si Si O Si O Si O O O O Si O O Si O Si O O O Si Si O Si Si Si O Si O O O Si O O O O O O O O Si O O O O O Si O O O Hf Hf Hf Hf Hf Hf O Hf O Hf O O O O O Hf Hf O O O O Hf O O O Hf O O O O O Hf O O O O Hf Hf Hf Hf O O O O O O O O Hf O Hf O O O Hf O O O O Hf O O O O Hf O Hf O O Hf O Sn O Sn O Sc O O O O O O O O O Sc Sn Sn O Sn O Sn O O", "tags": "11110110001110111110001100100110001001000111100100111100011001000011011112122121111121212221122221111212121121221211221111211221112211222222122211111111111111111111111", "positions_angstrom": [[9.27, 7.775, 13.963], [7.142, 4.963, 15.383], [6.292, 7.343, 13.143], [2.104, 7.004, 9.345], [8.864, 7.868, 6.296], [9.755, 0.742, 12.207], [1.207, 5.669, 9.524], [5.533, 2.681, 6.633], [7.373, 4.471, 5.994], [2.384, 2.802, 8.849], [1.928, 7.784, 10.779], [9.456, 4.234, 10.221], [5.008, 5.047, 11.538], [10.433, 10.126, 8.524], [4.819, 10.042, 10.421], [8.805, 1.255, 9.752], [9.335, 7.96, 10.258], [3.199, 1.602, 9.624], [8.142, 7.502, 9.388], [9.747, 3.645, 5.345], [7.304, 3.575, 8.438], [9.928, 2.061, 5.725], [5.988, 6.009, 12.343], [2.135, 9.502, 12.611], [4.35, 5.27, 8.753], [6.373, 3.944, 7.144], [10.408, 8.292, 12.909], [0.784, 9.171, 7.512], [3.167, 4.187, 8.634], [2.273, 5.338, 12.7], [0.95, 4.757, 11.956], [6.188, 0.344, 5.615], [8.029, 0.079, 7.46], [1.421, 7.861, 8.198], [0.545, 4.474, 10.387], [2.064, 2.247, 7.386], [4.922, 0.519, 7.967], [5.936, 2.223, 11.743], [10.311, 8.581, 6.375], [8.949, 4.845, 6.126], [3.718, 6.763, 8.833], [2.001, 6.861, 13.222], [8.982, 8.897, 15.116], [8.474, 4.61, 8.975], [4.636, 0.898, 9.497], [1.906, 10.106, 6.829], [2.13, 1.106, 6.252], [8.445, 0.954, 11.294], [5.07, 1.144, 6.467], [5.334, 5.141, 7.485], [6.201, 9.252, 10.845], [5.121, 2.881, 15.1], [5.689, 1.93, 10.172], [7.719, 5.922, 9.452], [7.746, 10.481, 5.854], [3.649, 1.097, 5.669], [9.071, 6.394, 5.621], [5.316, 4.931, 9.998], [5.242, 3.61, 12.239], [9.815, 1.931, 7.354], [0.899, 1.515, 5.254], [7.534, 2.161, 11.964], [9.45, 4.824, 7.683], [9.256, 0.728, 8.293], [8.181, 7.773, 7.781], [7.981, 8.925, 5.415], [3.46, 5.472, 11.597], [7.375, 10.221, 11.346], [8.751, 1.072, 5.137], [1.396, 8.051, 12.277], [6.643, 8.162, 9.817], [1.151, 3.079, 9.829], [1.738, 5.709, 19.958], [7.003, 8.708, 23.133], [5.328, 8.618, 16.142], [8.753, 6.124, 22.034], [5.251, 0.872, 22.032], [3.539, 1.679, 18.992], [5.251, 6.122, 22.036], [2.242, 2.511, 15.594], [6.986, -0.094, 19.133], [7.843, 4.818, 18.161], [9.288, 8.859, 17.06], [2.909, 4.493, 13.91], [1.75, 10.003, 23.503], [10.094, 3.217, 19.021], [0.006, 4.716, 21.555], [1.788, 1.213, 19.968], [0.002, 8.711, 23.134], [1.751, 6.122, 22.039], [-0.002, 9.965, 21.55], [4.981, 4.521, 17.64], [2.556, 3.546, 18.408], [3.5, 9.96, 21.548], [0.002, 3.459, 23.136], [7.003, 1.985, 21.744], [1.749, 2.309, 23.56], [2.144, 2.108, 12.572], [6.094, 1.321, 16.013], [7.856, 7.587, 13.199], [3.109, 0.48, 14.496], [8.753, 7.56, 23.561], [6.682, 1.854, 18.029], [5.251, 10.001, 23.505], [10.387, 5.098, 19.432], [0.003, 7.241, 21.744], [5.481, 7.304, 14.553], [3.302, 7.232, 18.718], [8.75, 10.002, 23.509], [8.842, 5.282, 16.148], [8.753, 0.873, 22.034], [3.502, 8.708, 23.132], [3.906, 8.942, 19.719], [1.752, 7.562, 23.563], [5.057, 0.5, 19.869], [4.066, 1.26, 17.091], [7.004, 9.958, 21.548], [3.501, 7.235, 21.747], [8.85, 6.248, 19.942], [0.771, 8.699, 17.122], [5.78, 8.579, 19.362], [7.157, 6.974, 18.832], [0.001, 1.993, 21.741], [2.396, 0.287, 16.383], [0.975, 1.33, 17.425], [7.003, 7.235, 21.745], [8.749, 4.751, 23.506], [3.67, 5.062, 19.353], [5.928, 6.983, 17.12], [3.311, 8.719, 16.158], [5.252, 2.309, 23.558], [3.498, 4.708, 21.552], [10.423, 1.336, 19.202], [4.759, 3.192, 19.791], [6.999, 4.709, 21.55], [3.501, 1.986, 21.745], [5.25, 4.75, 23.508], [3.5, 3.457, 23.136], [8.753, 2.31, 23.562], [1.749, 0.874, 22.03], [6.462, 9.97, 17.149], [5.252, 7.56, 23.559], [7.002, 3.457, 23.134], [1.752, 4.752, 23.515], [1.686, 4.054, 16.638], [7.926, 1.718, 15.414], [1.002, 0.624, 13.04], [8.208, 8.775, 18.856], [5.302, 5.296, 15.862], [2.94, 5.655, 16.304], [5.602, 8.591, 12.285], [9.234, 0.371, 17.568], [5.556, 10.156, 14.808], [9.682, 6.392, 14.714], [10.178, 3.591, 16.07], [5.469, 5.924, 19.864], [8.601, 6.981, 17.208], [4.984, 1.272, 12.674], [4.282, 10.04, 13.189], [9.768, 1.604, 16.031], [3.5, 2.557, 13.98], [0.578, 5.651, 17.492], [2.122, 7.273, 17.102], [8.615, 0.863, 19.964], [6.404, 3.671, 18.789], [2.969, 10.038, 18.452], [0.508, 0.454, 14.972]]}, "run_times": ["melt and quench of 2 cells with the learned potential PET-MAD, 64 runs (167 atoms): 2,119 to 5,516 s each on 4 vCPUs (AMD EPYC, Intel Xeon).", "r²SCAN relaxation, 127 runs (167 atoms): 116 to 1,240 s each on 16 vCPUs (AMD EPYC, Intel Xeon).", "HSE06 single point, 4 runs (167 atoms): 439 to 842 s each on 16 vCPUs (AMD EPYC, Intel Xeon)."]}